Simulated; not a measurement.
{"formula": "TiNb2Sb", "space_group": "Ama2", "property": "electric field gradients and quadrupole couplings", "method": {"name": "r²SCAN", "program": "dft", "known_error": "In our tests on 74 crystals, 83 quadrupole couplings of various elements lay typically 10% from the measured ones, and within 25% four times in five, though small ones can be far off."}, "notes": ["The gradients are for atoms at rest. Vzz is the tensor's principal value of largest size. A coupling is the size of eQVzz/h, for the isotope's tabulated quadrupole moment Q (Stone, IAEA, INDC(NDS)-0833, 2021). A site's number counts its element's sites in the structure's order.", "Spin–orbit coupling is left out, which can move the gradients at and beside Sb. In our tests it moved some heavy elements' by next to nothing, and Bi's in Bi₂Se₃ by over half."], "caution": "Some of these results are doubtful; see the notes after them.", "structure": {"cell": {"a": 5.265, "b": 7.407, "c": 7.442}, "sites": [["Ti", "4b", 0.25, 0.1286, 0], ["Nb", "4a", 0, 0, 0.3848], ["Nb", "4b", 0.25, 0.3766, 0.2525], ["Sb", "4b", 0.25, 0.2569, 0.6289]], "relaxed_in": "r²SCAN", "starting_structure": "a calculated one from the Open Quantum Materials Database"}, "values": {"sites": {"Ti": {"Vzz_1e21_V_per_m2": -1.59, "asymmetry": 0.01, "isotope": "49Ti", "quadrupole_coupling_size_MHz": 9.48, "highest_NQR_line_MHz": 2.03}, "Nb1": {"Vzz_1e21_V_per_m2": 2.49, "asymmetry": 0.28, "isotope": "93Nb", "quadrupole_coupling_size_MHz": 19.3, "highest_NQR_line_MHz": 3.19}, "Nb2": {"Vzz_1e21_V_per_m2": 5.23, "asymmetry": 0.02, "isotope": "93Nb", "quadrupole_coupling_size_MHz": 40.5, "highest_NQR_line_MHz": 6.74}, "Sb": {"Vzz_1e21_V_per_m2": 0.67, "asymmetry": 0.36, "Vzz_axis": "along a", "isotope": "121Sb", "quadrupole_coupling_size_MHz": 8.77, "highest_NQR_line_MHz": 2.57}}}, "ground_state": {"method": "r²SCAN", "program": "dft", "energy_above_hull_meV_per_atom": 14, "magnetic_order": "none"}, "notes_on_the_results": {"notes": ["By Löwdin's projections, Sb's p orbital along the axis of Vzz holds 1.21 electrons, and the two across it 1.20 each on average. These counts move charge from anions to cations, so they compare only between sites with like neighbours, and to about 0.03 electron. In our tests an imbalance of under 0.2 electron followed the gradient poorly.", "At Ti, Nb1 and Nb2, a coarser mesh of k-points may change the gradient by up to a quarter, or by 0.04 × 10²¹ V/m² where it is small."]}, "run_times": {"this_property": ["r²SCAN single point with electric field gradients, 2 runs (8 atoms): 20 s (1,296 k-points) and 33 s (2,662 k-points) on 16 vCPUs (AMD EPYC).", "r²SCAN single point (8 atoms, 600 k-points): 60 s on 4 vCPUs (AMD EPYC).", "Together these used 18 vCPU-minutes."]}}